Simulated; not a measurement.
{"formula": "Ca2Zn2In", "space_group": "Immm", "property": "electric field gradients and quadrupole couplings", "method": {"name": "r²SCAN", "program": "dft", "known_error": "In our tests on 74 crystals, 83 quadrupole couplings of various elements lay typically 10% from the measured ones, and within 25% four times in five, though small ones can be far off."}, "notes": ["The gradients are for atoms at rest. Vzz is the tensor's principal value of largest size. A coupling is the size of eQVzz/h, for the isotope's tabulated quadrupole moment Q (Stone, IAEA, INDC(NDS)-0833, 2021).", "Spin–orbit coupling is left out, which can move the gradients at and beside In. In our tests it moved some heavy elements' by next to nothing, and Bi's in Bi₂Se₃ by over half."], "caution": "Some of these results are doubtful; see the notes after them.", "structure": {"cell": {"a": 4.549, "b": 5.661, "c": 9.385}, "sites": [["Ca", "4i", 0, 0, 0.2985], ["Zn", "4g", 0, 0.2791, 0], ["In", "2b", 0, 0.5, 0.5]], "relaxed_in": "r²SCAN", "starting_structure": "a calculated one from the Alexandria database"}, "values": {"sites": {"Ca": {"Vzz_1e21_V_per_m2": 0.93, "asymmetry": 0.09, "isotope": "43Ca", "quadrupole_coupling_size_MHz": 0.919, "highest_NQR_line_MHz": 0.197}, "Zn": {"Vzz_1e21_V_per_m2": 2.15, "asymmetry": 0.65, "isotope": "67Zn", "quadrupole_coupling_size_MHz": 6.33, "highest_NQR_line_MHz": 1.77}, "In": {"Vzz_1e21_V_per_m2": 5.27, "asymmetry": 0.13, "Vzz_axis": "along c", "isotope": "115In", "quadrupole_coupling_size_MHz": 98.5, "highest_NQR_line_MHz": 16.4}}}, "ground_state": {"method": "r²SCAN", "program": "dft", "energy_above_hull_meV_per_atom": 26, "magnetic_order": "none"}, "notes_on_the_results": {"notes": ["By Löwdin's projections, In's p orbital along the axis of Vzz holds 1.13 electrons, and the two across it 1.12 each on average. These counts move charge from anions to cations, so they compare only between sites with like neighbours, and to about 0.03 electron. In our tests an imbalance of under 0.2 electron followed the gradient poorly.", "At Ca and Zn, a coarser mesh of k-points may change the gradient by up to a quarter, or by 0.04 × 10²¹ V/m² where it is small."]}, "run_times": {"this_property": ["r²SCAN single point with electric field gradients (5 atoms, 3,645 k-points): 22 s on 16 vCPUs (Intel Xeon).", "r²SCAN single point with electric field gradients (5 atoms, 1,568 k-points): 30 s on 4 vCPUs (Intel Xeon).", "r²SCAN single point (5 atoms, 784 k-points): 19 s on 4 vCPUs (Intel Xeon).", "Together these used 9.1 vCPU-minutes."]}}